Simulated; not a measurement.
{"formula": "SrCuMnSe3", "space_group": "Cmcm", "property": "band gap", "method": {"name": "HSE06, without phonons or spin–orbit coupling", "program": "dft", "known_error": "In our tests HSE06 left no gap in two magnets that are measured to have one of about 1 eV or more."}, "notes": ["The calculation keeps the crystal's symmetry, so it could miss a gap that needs orbitals or charges to order, or atoms to pair.", "The remaining notes are on the crystal's structure and ground state.", "Without a U, r²SCAN can turn an insulating sulfide or selenide with moments into a metal, as r²SCAN did GaV₄S₈ in our tests, though most such metals had no gap in HSE06 either.", "r²SCAN can give a metal moments that are too large, or that the real one lacks, and can choose the wrong order."], "structure": {"cell": {"a": 3.98, "b": 13.254, "c": 9.942}, "sites": [["Sr", "4c", 0, 0.2475, 0.25], ["Cu", "4c", 0, 0.5345, 0.25], ["Mn", "4a", 0, 0, 0], ["Se", "4c", 0, 0.9319, 0.25], ["Se", "8f", 0, 0.3655, 0.5479]], "relaxed_in": "r²SCAN", "starting_structure": "a calculated one from the Alexandria database"}, "values": {"band_gap_eV": 0.0}, "ground_state": {"method": "r²SCAN", "program": "dft", "energy_above_hull_meV_per_atom": 63, "band_gap_eV": 0.0, "magnetic_order": "ferromagnetic"}, "notes_on_the_results": {"notes": ["It isn't counted as a half-metal in HSE06: the minority spin has a gap of 2.09 eV, but the Fermi level lies at or beyond its lower edge."]}, "run_times": {"this_property": ["HSE06 single point with band energies (12 atoms, 81 k-points, bands at 8 k-points, spin-polarised): 1.8 min on 16 vCPUs (AMD EPYC).", "HSE06 single point with band energies (12 atoms, 81 k-points, bands at 8 k-points, spin-polarised): 83 s on 32 vCPUs (AMD EPYC).", "PBEsol+U single point, 2 runs (12 atoms, 12 k-points, spin-polarised): 10 to 11 s each on 4 vCPUs (AMD EPYC).", "PBEsol+U search for the lowest filling of the orbitals (12 atoms, 12 k-points, spin-polarised, light settings): 14 s on 4 vCPUs (AMD EPYC).", "Together these used 76 vCPU-minutes."]}}